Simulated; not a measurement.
{"formula": "BaYCuTe3", "space_group": "Cmcm", "property": "point defect", "of": {"defect": "Mg on Cu's site"}, "method": {"name": "HSE06 supercell at one k-point, with the atoms held where r²SCAN+rVV10 left them after a search in PBEsol, and corrected for its size", "program": "VASP 6.6.1, with our DFT code for the band gap and the permittivities, and pydefect 0.10.1 for the correction"}, "notes": ["Charges from +1 to −1 were calculated, in a supercell of 48 atoms whose images lie 9.9 Å apart. There, at one mean-value k-point, away from Γ, VASP relaxed ten defect structures with PBEsol, and then, with r²SCAN+rVV10, the best at each charge that the defect held. A relaxation stops, often at its first step in the second functional, once it is predicted to gain under 4 meV more in the first or 8 meV in the second, and that gain is counted. One that runs out of steps may have up to 50 meV left. The size correction (after Kumagai and Oba) uses a static permittivity of 13.5 to 17.6 by axis.", "Only the nearest neighbours are listed, so longer bonds may be left out.", "A shallow level's depth isn't the hybrid's own, since the model takes its mass and permittivity from the study in r²SCAN.", "The remaining notes are on the crystal's structure and ground state.", "r²SCAN+rVV10 puts Cu's and Ag's filled d levels too high, so such a compound's gap is typically 0.6 to 1.1 eV too narrow, and can close.", "With spin–orbit coupling a gap in r²SCAN+rVV10 is usually too narrow, so it needn't be nearer the real one than the gap without."], "caution": "Some of these results are doubtful; see the notes after them.", "structure": {"cell": {"a": 4.41, "b": 14.79, "c": 11.355}, "sites": [["Ba", "4c", 0, 0.2507, 0.25], ["Y", "4a", 0, 0, 0], ["Cu", "4c", 0, 0.5334, 0.25], ["Te", "4c", 0, 0.9306, 0.25], ["Te", "8f", 0, 0.3625, 0.5613]], "relaxed_in": "r²SCAN+rVV10", "starting_structure": "a measured one from the Crystallography Open Database"}, "values": {"host_band_gap_eV": 1.16, "stable_charges": [1, 0], "transition_levels": [{"charges": "+1/0", "above_valence_band_eV": 1.13, "below_conduction_band_eV": 0.03, "kind": "shallow donor"}]}, "ground_state": {"method": "r²SCAN+rVV10", "program": "our DFT code", "energy_above_hull_meV_per_atom": 0, "magnetic_order": "none"}, "notes_on_the_results": {"notes": ["VASP then ran HSE06 on two of the defect's structures and on the perfect cell, with the atoms held. Those are the states that were stable in r²SCAN or might become so, and the hybrid hasn't tested any other charge. The valence-band top is the perfect cell's highest level, moved by r²SCAN's step from its k-point to the true top, and the gap of 1.2 eV is HSE06's by our DFT code. These values leave out spin–orbit coupling, which narrows the ground state's gap by 0.19 eV.", "As the Fermi level rises through the gap, the defect's charge goes from +1 to 0. (+1/0) is shallow: no deeper state of its electron was found, and a hydrogen-like model with a calculated band mass of 0.51 free-electron masses binds it by roughly 0.029 eV. No negative state was found to be stable in the gap.", "Counting from the valence-band top, the study from r²SCAN+rVV10's energies, in the same gap, has (+1/0) shallow, about 0.029 eV from the conduction-band bottom by a hydrogen-like model.", "At a charge of +1, it has 4 Te at 2.72 Å, where Cu had 4 Te at 2.64 to 2.68 Å.", "In HSE06 some of the charge is in a band at a charge of 0, so that state is left out.", "At a charge of −1 the extra electrons spread widely from each of the search's usual starting structures that settled in PBEsol, whose conduction band lies too low. So four distorted starting structures were relaxed again at a k-point where that band lies 0.51 eV higher. None gave a settled structure with those electrons localised in the gap. A DX centre isn't ruled out.", "These further numbers aren't settled. A state at a charge of 0 isn't counted, since some of the charge is in a band. If it is counted, then by HSE06's own states, at +1 and 0, (+1/0) lies 0.20 eV inside the conduction band. The energy of so spread an electron depends on the cell. At its one k-point, the perfect crystal's lowest empty level lies 0.42 eV above the conduction-band bottom, and the electron gains up to 0.09 eV by exchange with itself."], "on_the_method": {"known_error": "Twenty donors' levels were 0.13 eV from measured ones on average, but the eight deeper than 0.1 eV were 0.3 off and the worst 1.2."}}, "run_times": {"this_property": ["Our DFT code, r²SCAN single point, 2 runs (12 atoms): 10 s (24 k-points) and 18 s (120 k-points) on 4 vCPUs (AMD EPYC).", "Our DFT code, r²SCAN single point with band energies (12 atoms, 80 k-points, bands at 82 k-points): 15 s on 16 vCPUs (AMD EPYC).", "Our DFT code, r²SCAN single point with band energies (12 atoms, 80 k-points, bands at 17 k-points): 11 s on 4 vCPUs (AMD EPYC).", "Our DFT code, HSE06 single point with band energies (12 atoms, 48 k-points, bands at 1 k-point): 3.0 min on 16 vCPUs (AMD EPYC).", "Our DFT code, HSE06 single point (12 atoms, 48 k-points): 2.6 min on 16 vCPUs (AMD EPYC).", "Our DFT code, r²SCAN single point with band energies (12 atoms, 81 k-points, bands at 4 k-points): 20 s on 4 vCPUs (AMD EPYC).", "Our DFT code, r²SCAN DFPT Γ-point phonons, permittivity and Born charges with their ground state (12 atoms, 80 k-points, 605-point k-mesh for the density and further k-points of its own for the field's response): 2.7 min on 16 vCPUs (AMD EPYC).", "pydefect, finite-size charge corrections, 10 runs: 2 to 5 s each on 4 vCPUs (AMD EPYC), summing to 36 s.", "Its runs, timed or not, include those on the perfect crystal, and the semilocal search for the defect's structures."]}}